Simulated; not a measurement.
{"formula": "Li2FeSiO4", "space_group": "P2_1/c", "property": "Bader charges", "method": {"name": "r²SCAN+U (U = 2.5 eV on Fe), with Bader's analysis of the density", "program": "our DFT code", "known_error": "In our tests on over 100 crystals, our DFT code's and VASP's mean charges of an element differed by 0.01 e in the median, and by about 0.3 e at most, in perchlorates, where our DFT code's match a calculation with all the electrons."}, "notes": ["A Bader charge is not an oxidation state: in a salt it's usually smaller, and in an alloy it also counts how the atoms share the space.", "Our own script averages the atoms' charges, and gives any maximum of the density on a bond between two like atoms of a non-metal or metalloid to those atoms.", "The remaining notes are on the crystal's structure and ground state.", "In our tests on oxides, the gap in r²SCAN with a U missed measured ones by 0.5 eV on average, and was about as often too wide as too narrow.", "r²SCAN+U can choose the wrong magnetic order, or give one to a crystal that really has none."], "caution": "The crystal's structure or ground state is in some doubt; see the notes after the results.", "values": {"mean_charges_e": {"Li": 0.9, "Fe": 1.42, "Si": 3.3, "O": -1.63}, "mean_basin_volumes_Å3": {"Li": 3.0, "Fe": 11.7, "Si": 2.8, "O": 15.8}}, "structure": {"cell": {"a": 8.213, "b": 5.013, "c": 10.598, "beta": 130.09}, "sites": [["Li", "4e", 0.0016, 0.1921, 0.0863], ["Li", "4e", 0.4949, 0.2083, 0.3286], ["Fe", "4e", 0.2497, 0.2001, 0.4608], ["Si", "4e", 0.2493, 0.6914, 0.2913], ["O", "4e", 0.0333, 0.7016, 0.6132], ["O", "4e", 0.2481, 0.7154, 0.9388], ["O", "4e", 0.252, 0.1346, 0.7857], ["O", "4e", 0.4582, 0.6897, 0.8222]], "relaxed_in": "r²SCAN+U (U = 2.5 eV on Fe)", "starting_structure": "a calculated one from the Materials Project"}, "ground_state": {"method": "r²SCAN+U", "program": "our DFT code", "energy_above_hull_meV_per_atom": 0, "magnetic_order": "antiferromagnetic"}, "notes_on_the_results": {"notes": ["The remaining notes are on the crystal's structure and ground state.", "The lowest calculated mixture of competing phases rests on the fitted energy of Fe, with which that metal's compounds are usually off by 0.1 eV for each of its atoms, and seldom by over 0.3. Alloys and other metal-rich compounds of Fe are left out in r²SCAN+U, and one of them might lower the mixture."]}, "run_times": {"this_property": ["Our DFT code, r²SCAN+U single point with Bader charges (64 atoms, 64 k-points, spin-polarised): 4.7 min on 16 vCPUs (AMD EPYC)."]}}